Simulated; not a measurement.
{"formula": "Sc8Hf2Zr", "space_group": "C2/m", "property": "a calculation that gave no result", "of": {"calculation": "a calculation of field gradients", "settings": {"element": "Sc", "spin_orbit": false}}, "method": {"name": "a calculation of field gradients, for the crystal as relaxed in r²SCAN", "program": "dft"}, "caution": "The crystal's structure or ground state is in some doubt; see the notes after the results.", "structure": {"cell": {"a": 16.607, "b": 4.616, "c": 7.168, "beta": 104.68}, "sites": [["Sc", "4i", 0.0863, 0, 0.4536], ["Sc", "4i", 0.1766, 0, 0.9041], ["Sc", "4i", 0.2759, 0, 0.3603], ["Sc", "4i", 0.3683, 0, 0.8278], ["Hf", "4i", 0.4573, 0, 0.275], ["Zr", "2a", 0, 0, 0]], "relaxed_in": "r²SCAN", "starting_structure": "a calculated one from the Alexandria database"}, "ground_state": {"method": "r²SCAN", "program": "dft", "energy_above_hull_meV_per_atom": 88, "magnetic_order": "antiferromagnetic"}, "notes_on_the_results": {"notes": ["The electrons settled in another state when they were calculated again.", "The remaining notes are on the crystal's structure and ground state.", "DFT often gives a metal weak moments that the real one lacks, so this one's may not be real."]}, "run_times": {"this_calculation": ["r²SCAN single point with electric field gradients, 2 runs (11 atoms, 800 k-points, spin-polarised): 7.3 to 8.7 min each on 16 vCPUs (AMD EPYC)."]}}